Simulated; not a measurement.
{"material": "amorphous Dy₀.₆Zr₀.₄O₁.₇ on GaN", "family": "amorphous insulators on GaN and silicon carbide", "design": {"channel": "GaN", "host": "Dy", "guest": "Zr", "share": 0.4, "nitrogen": 0}, "what": "one periodic stack of amorphous Dy₀.₆Zr₀.₄O₁.₇ and GaN(0001), with two interfaces", "formula": "Dy24Ga120Zr16H18N120O77", "method": "Quenched from the melt with the learned potential PET-MAD, and partly relaxed in r²SCAN (our DFT code) with the channel's inner planes held. The barriers use this stack's line-up, HSE06 edges for the channel, and dielectric-dependent PBE0 edges for the vibrating glass. The channel is two mirrored halves, whose backs are capped with hydrogen and face each other across a gap.", "check_against_measurements": {"summary": "Barriers for holes were compared with 18 photoemission values from three groups, mostly of simple oxides on GaN. A change of insulator within one group's values was 0.63 eV off, against 1.03 eV for predicting no change, but among the metal oxides alone it was hardly better than predicting no change. Barriers for electrons failed the same check (1.6 eV off, no better than no change), and oxynitrides, the interface's own dipole and the other properties are unchecked.", "properties": {"barrier for holes": {"bar": "missed, with an error in a change of 0.63 eV, where 0.5 was allowed and predicting no change gives 1.03", "least_change_taken_as_resolved": "0.65 eV"}}, "failed": {"barrier for electrons": "an error in a change of 1.63 eV, against a bar of 0.50 and 1.60 for predicting no change"}}, "known_limit": "Against 12 measured cases on GaN and SiC, ten of this method's conduction edges were within about 0.8 eV, as often high as low. MgO's was about 3 eV too low, and that of an oxide of Al and Ti 1.5 eV too high. So a change in the barrier for electrons between insulators was no better than predicting none. Where our DFT code holds a lanthanide's 4f shell in the core, it uses pslibrary's PAW files with an added f projector. That projector was set by agreement with VASP, so a repeat in VASP isn't wholly independent.", "caveats": ["The learned potential treated Dy as Y. DFT has Dy with its 4f shell in the core, so the edges leave out any 4f levels.", "By our own rule, a cell is partly crystallised if its cations' strongest Bragg peak is over half a perfect crystal's. Glassy ones have 0.15 to 0.4 of it, and some lie between.", "The hybrid's gaps of these glasses can miss those of real films by about 2 eV either way. Silica's is 9.9 eV against a measured 8.9 (Afanas'ev and Stesmans, 2000), and MgO's barriers on GaN are 2.3 eV for holes and 0.1 for electrons, against a measured 1.2 and 2.8 (Supardan and colleagues, 2019)."], "quench_ps": 13.8, "partly_crystallised": false, "strongest_bragg_peak_of_the_cations": 0.354, "barriers_ev": {"electrons": 0.948, "holes": 1.682}, "r2scan_gap_at_one_k_point_ev": 2.169, "largest_force_left_ev_angstrom": 0.037, "structure_from_learned_potential": {"lattice_angstrom": [[9.567, 5.524, 0.0], [-9.567, 5.524, 0.0], [0.0, 0.0, 45.752]], "sites_fractional": [["Ga", 0.0035, 0.5029, 0.6125], ["Ga", 0.1662, 0.84, 0.6137], ["Ga", 0.9972, 0.0021, 0.6123], ["Ga", 0.1648, 0.3359, 0.6121], ["Ga", 0.3328, 0.6703, 0.6149], ["Ga", 0.3337, 0.17, 0.6121], ["Ga", 0.5037, 0.5067, 0.6115], ["Ga", 0.6674, 0.8387, 0.6145], ["Ga", 0.5017, 0.0036, 0.6127], ["Ga", 0.6624, 0.334, 0.61], ["Ga", 0.8383, 0.6684, 0.6129], ["Ga", 0.8366, 0.1761, 0.6157], ["N", 0.168, 0.673, 0.5997], ["N", 0.3341, 0.003, 0.5992], ["N", 0.1656, 0.1682, 0.5991], ["N", 0.3337, 0.505, 0.5995], ["N", 0.5002, 0.8349, 0.5999], ["N", 0.4975, 0.3375, 0.5976], ["N", 0.6723, 0.6745, 0.5996], ["N", 0.831, 0.0061, 0.6], ["N", 0.6691, 0.1685, 0.599], ["N", 0.8344, 0.5003, 0.5987], ["N", 0.0004, 0.8367, 0.5987], ["N", 0.9997, 0.3359, 0.5986], ["Ga", 0.1673, 0.6677, 0.5569], ["Ga", 0.3332, 0.9999, 0.5565], ["Ga", 0.1665, 0.1667, 0.5564], ["Ga", 0.3332, 0.5011, 0.5567], ["Ga", 0.5001, 0.8331, 0.5571], ["Ga", 0.4993, 0.3337, 0.5556], ["Ga", 0.668, 0.6684, 0.5567], ["Ga", 0.8325, 0.001, 0.5571], ["Ga", 0.6677, 0.1663, 0.5565], ["Ga", 0.834, 0.5003, 0.5563], ["Ga", 0.0002, 0.8336, 0.5564], ["Ga", 0.9992, 0.333, 0.5564], ["N", 0.0, 0.5, 0.5425], ["N", 0.1667, 0.8333, 0.5425], ["N", 0.0, 0.0, 0.5425], ["N", 0.1667, 0.3333, 0.5425], ["N", 0.3333, 0.6667, 0.5425], ["N", 0.3333, 0.1667, 0.5425], ["N", 0.5, 0.5, 0.5425], ["N", 0.6667, 0.8333, 0.5425], ["N", 0.5, 0.0, 0.5425], ["N", 0.6667, 0.3333, 0.5425], ["N", 0.8333, 0.6667, 0.5425], ["N", 0.8333, 0.1667, 0.5425], ["Ga", 0.0, 0.5, 0.4997], ["Ga", 0.1667, 0.8333, 0.4997], ["Ga", 0.0, 0.0, 0.4997], ["Ga", 0.1667, 0.3333, 0.4997], ["Ga", 0.3333, 0.6667, 0.4997], ["Ga", 0.3333, 0.1667, 0.4997], ["Ga", 0.5, 0.5, 0.4997], ["Ga", 0.6667, 0.8333, 0.4997], ["Ga", 0.5, 0.0, 0.4997], ["Ga", 0.6667, 0.3333, 0.4997], ["Ga", 0.8333, 0.6667, 0.4997], ["Ga", 0.8333, 0.1667, 0.4997], ["N", 0.1667, 0.6667, 0.4857], ["N", 0.3333, 1.0, 0.4857], ["N", 0.1667, 0.1667, 0.4857], ["N", 0.3333, 0.5, 0.4857], ["N", 0.5, 0.8333, 0.4857], ["N", 0.5, 0.3333, 0.4857], ["N", 0.6667, 0.6667, 0.4857], ["N", 0.8333, 1.0, 0.4857], ["N", 0.6667, 0.1667, 0.4857], ["N", 0.8333, 0.5, 0.4857], ["N", 0.0, 0.8333, 0.4857], ["N", 1.0, 0.3333, 0.4857], ["Ga", 0.1667, 0.6667, 0.443], ["Ga", 0.3333, 1.0, 0.443], ["Ga", 0.1667, 0.1667, 0.443], ["Ga", 0.3333, 0.5, 0.443], ["Ga", 0.5, 0.8333, 0.443], ["Ga", 0.5, 0.3333, 0.443], ["Ga", 0.6667, 0.6667, 0.443], ["Ga", 0.8333, 1.0, 0.443], ["Ga", 0.6667, 0.1667, 0.443], ["Ga", 0.8333, 0.5, 0.443], ["Ga", 0.0, 0.8333, 0.443], ["Ga", 1.0, 0.3333, 0.443], ["N", 0.0, 0.5, 0.429], ["N", 0.1667, 0.8333, 0.429], ["N", 0.0, 0.0, 0.429], ["N", 0.1667, 0.3333, 0.429], ["N", 0.3333, 0.6667, 0.429], ["N", 0.3333, 0.1667, 0.429], ["N", 0.5, 0.5, 0.429], ["N", 0.6667, 0.8333, 0.429], ["N", 0.5, 0.0, 0.429], ["N", 0.6667, 0.3333, 0.429], ["N", 0.8333, 0.6667, 0.429], ["N", 0.8333, 0.1667, 0.429], ["Ga", 0.0, 0.5, 0.3862], ["Ga", 0.1667, 0.8333, 0.3862], ["Ga", 0.0, 0.0, 0.3862], ["Ga", 0.1667, 0.3333, 0.3862], ["Ga", 0.3333, 0.6667, 0.3862], ["Ga", 0.3333, 0.1667, 0.3862], ["Ga", 0.5, 0.5, 0.3862], ["Ga", 0.6667, 0.8333, 0.3862], ["Ga", 0.5, 0.0, 0.3862], ["Ga", 0.6667, 0.3333, 0.3862], ["Ga", 0.8333, 0.6667, 0.3862], ["Ga", 0.8333, 0.1667, 0.3862], ["N", 0.1667, 0.6667, 0.3722], ["N", 0.3333, 1.0, 0.3722], ["N", 0.1667, 0.1667, 0.3722], ["N", 0.3333, 0.5, 0.3722], ["N", 0.5, 0.8333, 0.3722], ["N", 0.5, 0.3333, 0.3722], ["N", 0.6667, 0.6667, 0.3722], ["N", 0.8333, 1.0, 0.3722], ["N", 0.6667, 0.1667, 0.3722], ["N", 0.8333, 0.5, 0.3722], ["N", 0.0, 0.8333, 0.3722], ["N", 1.0, 0.3333, 0.3722], ["H", 0.3333, 1.0, 0.3499], ["H", 0.1667, 0.1667, 0.3499], ["H", 0.3333, 0.5, 0.3499], ["H", 0.5, 0.8333, 0.3499], ["H", 0.6667, 0.6667, 0.3499], ["H", 0.6667, 0.1667, 0.3499], ["H", 0.8333, 0.5, 0.3499], ["H", 0.0, 0.8333, 0.3499], ["H", 1.0, 0.3333, 0.3499], ["Ga", 0.9867, 0.4884, 0.0001], ["Ga", 0.1698, 0.8319, 0.0014], ["Ga", 0.9988, 0.9971, 0.9974], ["Ga", 0.1652, 0.3317, 0.9966], ["Ga", 0.3278, 0.6635, 0.001], ["Ga", 0.3348, 0.1629, 0.9983], ["Ga", 0.4964, 0.5027, 0.9987], ["Ga", 0.6671, 0.8317, 0.9993], ["Ga", 0.5027, 0.9973, 0.0023], ["Ga", 0.6628, 0.3312, 0.0008], ["Ga", 0.8333, 0.6657, 0.0018], ["Ga", 0.8333, 0.1629, 0.9995], ["N", 0.1572, 0.6582, 0.0139], ["N", 0.3354, 0.9999, 0.015], ["N", 0.1658, 0.1636, 0.0114], ["N", 0.3287, 0.4958, 0.0136], ["N", 0.4996, 0.828, 0.0144], ["N", 0.496, 0.3334, 0.0129], ["N", 0.6654, 0.6662, 0.0141], ["N", 0.8344, 0.9975, 0.013], ["N", 0.6697, 0.1674, 0.0142], ["N", 0.8284, 0.4968, 0.0151], ["N", 0.0021, 0.8354, 0.0135], ["N", 0.999, 0.328, 0.0135], ["Ga", 0.1651, 0.6652, 0.0567], ["Ga", 0.3336, 0.0008, 0.0571], ["Ga", 0.1666, 0.1665, 0.0553], ["Ga", 0.3324, 0.4985, 0.0562], ["Ga", 0.5002, 0.8321, 0.0569], ["Ga", 0.4992, 0.3335, 0.0561], ["Ga", 0.6659, 0.6665, 0.0566], ["Ga", 0.8338, 0.9996, 0.0562], ["Ga", 0.6678, 0.1672, 0.0569], ["Ga", 0.8331, 0.4995, 0.0573], ["Ga", 0.0005, 0.8346, 0.0566], ["Ga", 0.0006, 0.3325, 0.0562], ["N", 0.0, 0.5, 0.0708], ["N", 0.1667, 0.8333, 0.0708], ["N", 0.0, 0.0, 0.0708], ["N", 0.1667, 0.3333, 0.0708], ["N", 0.3333, 0.6667, 0.0708], ["N", 0.3333, 0.1667, 0.0708], ["N", 0.5, 0.5, 0.0708], ["N", 0.6667, 0.8333, 0.0708], ["N", 0.5, 0.0, 0.0708], ["N", 0.6667, 0.3333, 0.0708], ["N", 0.8333, 0.6667, 0.0708], ["N", 0.8333, 0.1667, 0.0708], ["Ga", 0.0, 0.5, 0.1135], ["Ga", 0.1667, 0.8333, 0.1135], ["Ga", 0.0, 0.0, 0.1135], ["Ga", 0.1667, 0.3333, 0.1135], ["Ga", 0.3333, 0.6667, 0.1135], ["Ga", 0.3333, 0.1667, 0.1135], ["Ga", 0.5, 0.5, 0.1135], ["Ga", 0.6667, 0.8333, 0.1135], ["Ga", 0.5, 0.0, 0.1135], ["Ga", 0.6667, 0.3333, 0.1135], ["Ga", 0.8333, 0.6667, 0.1135], ["Ga", 0.8333, 0.1667, 0.1135], ["N", 0.1667, 0.6667, 0.1275], ["N", 0.3333, 1.0, 0.1275], ["N", 0.1667, 0.1667, 0.1275], ["N", 0.3333, 0.5, 0.1275], ["N", 0.5, 0.8333, 0.1275], ["N", 0.5, 0.3333, 0.1275], ["N", 0.6667, 0.6667, 0.1275], ["N", 0.8333, 1.0, 0.1275], ["N", 0.6667, 0.1667, 0.1275], ["N", 0.8333, 0.5, 0.1275], ["N", 0.0, 0.8333, 0.1275], ["N", 1.0, 0.3333, 0.1275], ["Ga", 0.1667, 0.6667, 0.1703], ["Ga", 0.3333, 1.0, 0.1703], ["Ga", 0.1667, 0.1667, 0.1703], ["Ga", 0.3333, 0.5, 0.1703], ["Ga", 0.5, 0.8333, 0.1703], ["Ga", 0.5, 0.3333, 0.1703], ["Ga", 0.6667, 0.6667, 0.1703], ["Ga", 0.8333, 1.0, 0.1703], ["Ga", 0.6667, 0.1667, 0.1703], ["Ga", 0.8333, 0.5, 0.1703], ["Ga", 0.0, 0.8333, 0.1703], ["Ga", 1.0, 0.3333, 0.1703], ["N", 0.0, 0.5, 0.1843], ["N", 0.1667, 0.8333, 0.1843], ["N", 0.0, 0.0, 0.1843], ["N", 0.1667, 0.3333, 0.1843], ["N", 0.3333, 0.6667, 0.1843], ["N", 0.3333, 0.1667, 0.1843], ["N", 0.5, 0.5, 0.1843], ["N", 0.6667, 0.8333, 0.1843], ["N", 0.5, 0.0, 0.1843], ["N", 0.6667, 0.3333, 0.1843], ["N", 0.8333, 0.6667, 0.1843], ["N", 0.8333, 0.1667, 0.1843], ["Ga", 0.0, 0.5, 0.2271], ["Ga", 0.1667, 0.8333, 0.2271], ["Ga", 0.0, 0.0, 0.2271], ["Ga", 0.1667, 0.3333, 0.2271], ["Ga", 0.3333, 0.6667, 0.2271], ["Ga", 0.3333, 0.1667, 0.2271], ["Ga", 0.5, 0.5, 0.2271], ["Ga", 0.6667, 0.8333, 0.2271], ["Ga", 0.5, 0.0, 0.2271], ["Ga", 0.6667, 0.3333, 0.2271], ["Ga", 0.8333, 0.6667, 0.2271], ["Ga", 0.8333, 0.1667, 0.2271], ["N", 0.1667, 0.6667, 0.2411], ["N", 0.3333, 1.0, 0.2411], ["N", 0.1667, 0.1667, 0.2411], ["N", 0.3333, 0.5, 0.2411], ["N", 0.5, 0.8333, 0.2411], ["N", 0.5, 0.3333, 0.2411], ["N", 0.6667, 0.6667, 0.2411], ["N", 0.8333, 1.0, 0.2411], ["N", 0.6667, 0.1667, 0.2411], ["N", 0.8333, 0.5, 0.2411], ["N", 0.0, 0.8333, 0.2411], ["N", 1.0, 0.3333, 0.2411], ["H", 0.3333, 1.0, 0.2634], ["H", 0.1667, 0.1667, 0.2634], ["H", 0.3333, 0.5, 0.2634], ["H", 0.5, 0.8333, 0.2634], ["H", 0.6667, 0.6667, 0.2634], ["H", 0.6667, 0.1667, 0.2634], ["H", 0.8333, 0.5, 0.2634], ["H", 0.0, 0.8333, 0.2634], ["H", 1.0, 0.3333, 0.2634], ["O", 0.1461, 0.3977, 0.8567], ["Zr", 0.0567, 0.9217, 0.6843], ["Zr", 0.9396, 0.2393, 0.8725], ["Zr", 0.8232, 0.9719, 0.8225], ["Dy", 0.6904, 0.6679, 0.6787], ["O", 0.437, 0.0078, 0.7081], ["O", 0.4655, 0.9908, 0.7677], ["O", 0.1914, 0.844, 0.9614], ["O", 0.1079, 0.8106, 0.7135], ["O", 0.4706, 0.6056, 0.8529], ["O", 0.9743, 0.9854, 0.6521], ["Dy", 0.646, 0.1202, 0.7385], ["O", 0.7753, 0.5648, 0.7089], ["O", 0.3144, 0.3197, 0.8284], ["Zr", 0.2945, 0.9034, 0.7422], ["Dy", 0.5375, 0.2784, 0.8795], ["Dy", 0.8522, 0.6926, 0.8141], ["O", 0.14, 0.2226, 0.7744], ["O", 0.0011, 0.3574, 0.7868], ["Zr", 0.8138, 0.3543, 0.8015], ["O", 0.5508, 0.6172, 0.7187], ["O", 0.6814, 0.8454, 0.9579], ["O", 0.5881, 0.26, 0.8068], ["O", 0.5402, 0.1353, 0.9119], ["O", 0.9412, 0.5644, 0.799], ["Dy", 0.3416, 0.3592, 0.6743], ["O", 0.4332, 0.2851, 0.7086], ["O", 0.1567, 0.3262, 0.9562], ["O", 0.764, 0.3751, 0.7579], ["O", 0.0486, 0.7402, 0.8474], ["O", 0.6835, 0.7536, 0.8215], ["Zr", 0.3378, 0.4325, 0.8754], ["O", 0.1598, 0.7457, 0.7674], ["Dy", 0.9485, 0.6015, 0.7468], ["O", 0.7328, 0.4001, 0.9039], ["O", 0.0048, 0.5068, 0.7092], ["O", 0.1409, 0.1109, 0.7016], ["O", 0.9237, 0.8924, 0.8436], ["O", 0.8629, 0.969, 0.7782], ["O", 0.3137, 0.6616, 0.9612], ["Dy", 0.672, 0.5183, 0.9367], ["O", 0.843, 0.6653, 0.9621], ["Zr", 0.4969, 0.1679, 0.6775], ["Dy", 0.1339, 0.5191, 0.9342], ["Dy", 0.6139, 0.4369, 0.7397], ["O", 0.5148, 0.5195, 0.6517], ["O", 0.0656, 0.652, 0.9107], ["O", 0.259, 0.9876, 0.8201], ["Zr", 0.9399, 0.1754, 0.7658], ["O", 0.4031, 0.8124, 0.8242], ["O", 0.9875, 0.9919, 0.9536], ["Zr", 0.8221, 0.9956, 0.9307], ["Zr", 0.6829, 0.681, 0.8721], ["O", 0.1866, 0.9723, 0.9074], ["O", 0.8299, 0.6977, 0.9005], ["Dy", 0.1585, 0.6853, 0.681], ["O", 0.6635, 0.8442, 0.6565], ["O", 0.7632, 0.1211, 0.9022], ["O", 0.3454, 0.181, 0.6526], ["O", 0.8524, 0.3365, 0.8458], ["Dy", 0.0402, 0.3494, 0.6876], ["Zr", 0.5681, 0.9902, 0.8853], ["Dy", 0.1883, 0.7559, 0.8136], ["Zr", 0.1605, 0.3509, 0.8139], ["O", 0.3056, 0.522, 0.9081], ["O", 0.0152, 0.5015, 0.653], ["O", 0.9406, 0.4347, 0.9604], ["O", 0.5058, 0.0142, 0.6531], ["O", 0.6667, 0.8422, 0.8979], ["O", 0.7375, 0.5538, 0.8483], ["O", 0.5091, 0.5362, 0.9586], ["Dy", 0.8173, 0.4504, 0.6768], ["O", 0.6392, 0.3178, 0.6497], ["O", 0.9088, 0.1876, 0.7234], ["O", 0.7499, 0.137, 0.7852], ["O", 0.2879, 0.5424, 0.7944], ["O", 0.9812, 0.1683, 0.829], ["O", 0.684, 0.0009, 0.8445], ["Dy", 0.5434, 0.0399, 0.8138], ["O", 0.5076, 0.9952, 0.9628], ["O", 0.1638, 0.3381, 0.6522], ["O", 0.4128, 0.8532, 0.909], ["O", 0.2341, 0.391, 0.7149], ["Dy", 0.4824, 0.7008, 0.9334], ["O", 0.5343, 0.7404, 0.7714], ["Zr", 0.7786, 0.2844, 0.9344], ["O", 0.3302, 0.6894, 0.6551], ["Dy", 0.4888, 0.8513, 0.6841], ["O", 0.3231, 0.2484, 0.8876], ["O", 0.3209, 0.7292, 0.718], ["O", 0.1546, 0.8524, 0.6544], ["Dy", 0.3672, 0.1999, 0.7988], ["O", 0.6628, 0.9458, 0.7165], ["Dy", 0.1843, 0.1743, 0.9305], ["Zr", 0.2582, 0.2268, 0.7368], ["O", 0.8643, 0.8571, 0.7041], ["O", 0.6611, 0.3349, 0.9601], ["O", 0.333, 0.1433, 0.9573], ["Dy", 0.8324, 0.0222, 0.6829], ["O", 0.4164, 0.3715, 0.7635], ["O", 0.8586, 0.198, 0.6567], ["O", 0.9953, 0.114, 0.8979], ["O", 0.6671, 0.2656, 0.7042], ["Dy", 0.1352, 0.963, 0.8614], ["Dy", 0.0144, 0.7923, 0.9328], ["Dy", 0.9171, 0.5462, 0.8771], ["O", 0.9617, 0.3757, 0.9028], ["Dy", 0.7235, 0.7981, 0.7465], ["O", 0.7834, 0.6526, 0.766], ["Dy", 0.3623, 0.5826, 0.7439], ["Zr", 0.4724, 0.6873, 0.8131], ["O", 0.8453, 0.6497, 0.6529], ["Zr", 0.3639, 0.9841, 0.9374], ["O", 0.4969, 0.0841, 0.8576], ["O", 0.821, 0.1423, 0.9576], ["O", 0.2724, 0.0703, 0.7554], ["O", 0.5488, 0.507, 0.8944]]}, "structure_after_r2scan": {"lattice_angstrom": [[9.567, 5.524, 0.0], [-9.567, 5.524, 0.0], [0.0, 0.0, 45.752]], "sites_fractional": [["Ga", 0.0032, 0.5006, 0.6129], ["Ga", 0.1662, 0.8385, 0.614], ["Ga", 0.9962, 0.9992, 0.6126], ["Ga", 0.1646, 0.3343, 0.6125], ["Ga", 0.3327, 0.6687, 0.615], ["Ga", 0.3326, 0.1683, 0.6124], ["Ga", 0.5032, 0.505, 0.6119], ["Ga", 0.6677, 0.8375, 0.615], ["Ga", 0.5016, 0.0025, 0.6126], ["Ga", 0.6616, 0.3317, 0.6106], ["Ga", 0.838, 0.6664, 0.6136], ["Ga", 0.8366, 0.1738, 0.6162], ["N", 0.1676, 0.6713, 0.6], ["N", 0.3339, 0.0019, 0.5994], ["N", 0.1645, 0.1662, 0.5994], ["N", 0.3335, 0.5034, 0.5996], ["N", 0.5006, 0.8339, 0.6002], ["N", 0.4972, 0.3358, 0.5979], ["N", 0.6723, 0.6731, 0.6001], ["N", 0.831, 0.0047, 0.6003], ["N", 0.6695, 0.1675, 0.5992], ["N", 0.8339, 0.4983, 0.5992], ["N", 0.0, 0.8344, 0.5989], ["N", 0.9996, 0.3341, 0.5989], ["Ga", 0.1672, 0.6676, 0.5571], ["Ga", 0.3332, 0.9999, 0.5566], ["Ga", 0.1663, 0.1666, 0.5566], ["Ga", 0.3331, 0.5008, 0.5568], ["Ga", 0.5001, 0.8329, 0.5571], ["Ga", 0.4993, 0.3336, 0.5558], ["Ga", 0.6681, 0.6684, 0.5569], ["Ga", 0.8325, 0.001, 0.5573], ["Ga", 0.6679, 0.1664, 0.5566], ["Ga", 0.8339, 0.5002, 0.5565], ["Ga", 0.0002, 0.8334, 0.5565], ["Ga", 0.9992, 0.3328, 0.5565], ["N", 0.0, 0.5, 0.5425], ["N", 0.1667, 0.8333, 0.5425], ["N", 0.0, 0.0, 0.5425], ["N", 0.1667, 0.3333, 0.5425], ["N", 0.3333, 0.6667, 0.5425], ["N", 0.3333, 0.1667, 0.5425], ["N", 0.5, 0.5, 0.5425], ["N", 0.6667, 0.8333, 0.5425], ["N", 0.5, 0.0, 0.5425], ["N", 0.6667, 0.3333, 0.5425], ["N", 0.8333, 0.6667, 0.5425], ["N", 0.8333, 0.1667, 0.5425], ["Ga", 0.0, 0.5, 0.4997], ["Ga", 0.1667, 0.8333, 0.4997], ["Ga", 0.0, 0.0, 0.4997], ["Ga", 0.1667, 0.3333, 0.4997], ["Ga", 0.3333, 0.6667, 0.4997], ["Ga", 0.3333, 0.1667, 0.4997], ["Ga", 0.5, 0.5, 0.4997], ["Ga", 0.6667, 0.8333, 0.4997], ["Ga", 0.5, 0.0, 0.4997], ["Ga", 0.6667, 0.3333, 0.4997], ["Ga", 0.8333, 0.6667, 0.4997], ["Ga", 0.8333, 0.1667, 0.4997], ["N", 0.1667, 0.6667, 0.4857], ["N", 0.3333, 1.0, 0.4857], ["N", 0.1667, 0.1667, 0.4857], ["N", 0.3333, 0.5, 0.4857], ["N", 0.5, 0.8333, 0.4857], ["N", 0.5, 0.3333, 0.4857], ["N", 0.6667, 0.6667, 0.4857], ["N", 0.8333, 1.0, 0.4857], ["N", 0.6667, 0.1667, 0.4857], ["N", 0.8333, 0.5, 0.4857], ["N", 0.0, 0.8333, 0.4857], ["N", 1.0, 0.3333, 0.4857], ["Ga", 0.1667, 0.6667, 0.443], ["Ga", 0.3333, 1.0, 0.443], ["Ga", 0.1667, 0.1667, 0.443], ["Ga", 0.3333, 0.5, 0.443], ["Ga", 0.5, 0.8333, 0.443], ["Ga", 0.5, 0.3333, 0.443], ["Ga", 0.6667, 0.6667, 0.443], ["Ga", 0.8333, 1.0, 0.443], ["Ga", 0.6667, 0.1667, 0.443], ["Ga", 0.8333, 0.5, 0.443], ["Ga", 0.0, 0.8333, 0.443], ["Ga", 1.0, 0.3333, 0.443], ["N", 0.0, 0.5, 0.429], ["N", 0.1667, 0.8333, 0.429], ["N", 0.0, 0.0, 0.429], ["N", 0.1667, 0.3333, 0.429], ["N", 0.3333, 0.6667, 0.429], ["N", 0.3333, 0.1667, 0.429], ["N", 0.5, 0.5, 0.429], ["N", 0.6667, 0.8333, 0.429], ["N", 0.5, 0.0, 0.429], ["N", 0.6667, 0.3333, 0.429], ["N", 0.8333, 0.6667, 0.429], ["N", 0.8333, 0.1667, 0.429], ["Ga", 0.0, 0.5, 0.3862], ["Ga", 0.1667, 0.8333, 0.3862], ["Ga", 0.0, 0.0, 0.3862], ["Ga", 0.1667, 0.3333, 0.3862], ["Ga", 0.3333, 0.6667, 0.3862], ["Ga", 0.3333, 0.1667, 0.3862], ["Ga", 0.5, 0.5, 0.3862], ["Ga", 0.6667, 0.8333, 0.3862], ["Ga", 0.5, 0.0, 0.3862], ["Ga", 0.6667, 0.3333, 0.3862], ["Ga", 0.8333, 0.6667, 0.3862], ["Ga", 0.8333, 0.1667, 0.3862], ["N", 0.1667, 0.6667, 0.3722], ["N", 0.3333, 1.0, 0.3722], ["N", 0.1667, 0.1667, 0.3722], ["N", 0.3333, 0.5, 0.3722], ["N", 0.5, 0.8333, 0.3722], ["N", 0.5, 0.3333, 0.3722], ["N", 0.6667, 0.6667, 0.3722], ["N", 0.8333, 1.0, 0.3722], ["N", 0.6667, 0.1667, 0.3722], ["N", 0.8333, 0.5, 0.3722], ["N", 0.0, 0.8333, 0.3722], ["N", 1.0, 0.3333, 0.3722], ["H", 0.3333, 1.0, 0.3499], ["H", 0.1667, 0.1667, 0.3499], ["H", 0.3333, 0.5, 0.3499], ["H", 0.5, 0.8333, 0.3499], ["H", 0.6667, 0.6667, 0.3499], ["H", 0.6667, 0.1667, 0.3499], ["H", 0.8333, 0.5, 0.3499], ["H", 0.0, 0.8333, 0.3499], ["H", 1.0, 0.3333, 0.3499], ["Ga", 0.9879, 0.4889, 0.0001], ["Ga", 0.1716, 0.8326, 0.0005], ["Ga", 0.0007, 0.9986, 0.9977], ["Ga", 0.1676, 0.3328, 0.9967], ["Ga", 0.3307, 0.664, 0.0011], ["Ga", 0.3355, 0.1626, 0.9987], ["Ga", 0.4984, 0.5028, 0.9996], ["Ga", 0.6687, 0.8328, 0.9993], ["Ga", 0.5029, 0.9985, 0.0025], ["Ga", 0.6643, 0.3315, 0.0007], ["Ga", 0.835, 0.6667, 0.0012], ["Ga", 0.8341, 0.1643, 0.9999], ["N", 0.159, 0.6593, 0.0136], ["N", 0.3354, 0.9993, 0.0151], ["N", 0.1672, 0.1645, 0.0118], ["N", 0.3304, 0.4963, 0.0141], ["N", 0.5016, 0.8299, 0.0144], ["N", 0.4976, 0.3329, 0.0131], ["N", 0.6682, 0.668, 0.0142], ["N", 0.836, 0.9988, 0.0131], ["N", 0.6708, 0.1682, 0.0144], ["N", 0.8296, 0.4978, 0.015], ["N", 0.0039, 0.8359, 0.0132], ["N", 0.0007, 0.329, 0.0136], ["Ga", 0.1652, 0.6654, 0.0564], ["Ga", 0.3334, 0.0004, 0.0571], ["Ga", 0.1667, 0.1667, 0.0554], ["Ga", 0.3325, 0.4987, 0.0564], ["Ga", 0.5005, 0.8325, 0.0569], ["Ga", 0.4993, 0.3333, 0.0561], ["Ga", 0.6665, 0.6669, 0.0566], ["Ga", 0.834, 0.9998, 0.0562], ["Ga", 0.6679, 0.1675, 0.0569], ["Ga", 0.8331, 0.4998, 0.0571], ["Ga", 0.0008, 0.8345, 0.0563], ["Ga", 0.0009, 0.3327, 0.0562], ["N", 0.0, 0.5, 0.0708], ["N", 0.1667, 0.8333, 0.0708], ["N", 0.0, 0.0, 0.0708], ["N", 0.1667, 0.3333, 0.0708], ["N", 0.3333, 0.6667, 0.0708], ["N", 0.3333, 0.1667, 0.0708], ["N", 0.5, 0.5, 0.0708], ["N", 0.6667, 0.8333, 0.0708], ["N", 0.5, 0.0, 0.0708], ["N", 0.6667, 0.3333, 0.0708], ["N", 0.8333, 0.6667, 0.0708], ["N", 0.8333, 0.1667, 0.0708], ["Ga", 0.0, 0.5, 0.1135], ["Ga", 0.1667, 0.8333, 0.1135], ["Ga", 0.0, 0.0, 0.1135], ["Ga", 0.1667, 0.3333, 0.1135], ["Ga", 0.3333, 0.6667, 0.1135], ["Ga", 0.3333, 0.1667, 0.1135], ["Ga", 0.5, 0.5, 0.1135], ["Ga", 0.6667, 0.8333, 0.1135], ["Ga", 0.5, 0.0, 0.1135], ["Ga", 0.6667, 0.3333, 0.1135], ["Ga", 0.8333, 0.6667, 0.1135], ["Ga", 0.8333, 0.1667, 0.1135], ["N", 0.1667, 0.6667, 0.1275], ["N", 0.3333, 1.0, 0.1275], ["N", 0.1667, 0.1667, 0.1275], ["N", 0.3333, 0.5, 0.1275], ["N", 0.5, 0.8333, 0.1275], ["N", 0.5, 0.3333, 0.1275], ["N", 0.6667, 0.6667, 0.1275], ["N", 0.8333, 1.0, 0.1275], ["N", 0.6667, 0.1667, 0.1275], ["N", 0.8333, 0.5, 0.1275], ["N", 0.0, 0.8333, 0.1275], ["N", 1.0, 0.3333, 0.1275], ["Ga", 0.1667, 0.6667, 0.1703], ["Ga", 0.3333, 1.0, 0.1703], ["Ga", 0.1667, 0.1667, 0.1703], ["Ga", 0.3333, 0.5, 0.1703], ["Ga", 0.5, 0.8333, 0.1703], ["Ga", 0.5, 0.3333, 0.1703], ["Ga", 0.6667, 0.6667, 0.1703], ["Ga", 0.8333, 1.0, 0.1703], ["Ga", 0.6667, 0.1667, 0.1703], ["Ga", 0.8333, 0.5, 0.1703], ["Ga", 0.0, 0.8333, 0.1703], ["Ga", 1.0, 0.3333, 0.1703], ["N", 0.0, 0.5, 0.1843], ["N", 0.1667, 0.8333, 0.1843], ["N", 0.0, 0.0, 0.1843], ["N", 0.1667, 0.3333, 0.1843], ["N", 0.3333, 0.6667, 0.1843], ["N", 0.3333, 0.1667, 0.1843], ["N", 0.5, 0.5, 0.1843], ["N", 0.6667, 0.8333, 0.1843], ["N", 0.5, 0.0, 0.1843], ["N", 0.6667, 0.3333, 0.1843], ["N", 0.8333, 0.6667, 0.1843], ["N", 0.8333, 0.1667, 0.1843], ["Ga", 0.0, 0.5, 0.2271], ["Ga", 0.1667, 0.8333, 0.2271], ["Ga", 0.0, 0.0, 0.2271], ["Ga", 0.1667, 0.3333, 0.2271], ["Ga", 0.3333, 0.6667, 0.2271], ["Ga", 0.3333, 0.1667, 0.2271], ["Ga", 0.5, 0.5, 0.2271], ["Ga", 0.6667, 0.8333, 0.2271], ["Ga", 0.5, 0.0, 0.2271], ["Ga", 0.6667, 0.3333, 0.2271], ["Ga", 0.8333, 0.6667, 0.2271], ["Ga", 0.8333, 0.1667, 0.2271], ["N", 0.1667, 0.6667, 0.2411], ["N", 0.3333, 1.0, 0.2411], ["N", 0.1667, 0.1667, 0.2411], ["N", 0.3333, 0.5, 0.2411], ["N", 0.5, 0.8333, 0.2411], ["N", 0.5, 0.3333, 0.2411], ["N", 0.6667, 0.6667, 0.2411], ["N", 0.8333, 1.0, 0.2411], ["N", 0.6667, 0.1667, 0.2411], ["N", 0.8333, 0.5, 0.2411], ["N", 0.0, 0.8333, 0.2411], ["N", 1.0, 0.3333, 0.2411], ["H", 0.3333, 1.0, 0.2634], ["H", 0.1667, 0.1667, 0.2634], ["H", 0.3333, 0.5, 0.2634], ["H", 0.5, 0.8333, 0.2634], ["H", 0.6667, 0.6667, 0.2634], ["H", 0.6667, 0.1667, 0.2634], ["H", 0.8333, 0.5, 0.2634], ["H", 0.0, 0.8333, 0.2634], ["H", 1.0, 0.3333, 0.2634], ["O", 0.1595, 0.3814, 0.8562], ["Zr", 0.0524, 0.9146, 0.6845], ["Zr", 0.9494, 0.243, 0.8734], ["Zr", 0.8236, 0.9663, 0.8226], ["Dy", 0.6877, 0.6638, 0.6793], ["O", 0.4386, 0.0037, 0.7086], ["O", 0.4597, 0.0129, 0.7683], ["O", 0.1947, 0.845, 0.9604], ["O", 0.1075, 0.8045, 0.7139], ["O", 0.4707, 0.5366, 0.8461], ["O", 0.9674, 0.9732, 0.6522], ["Dy", 0.6422, 0.1167, 0.7383], ["O", 0.7769, 0.5629, 0.7101], ["O", 0.2561, 0.204, 0.8276], ["Zr", 0.2879, 0.8898, 0.7417], ["Dy", 0.5531, 0.2688, 0.8725], ["Dy", 0.859, 0.6883, 0.8156], ["O", 0.1242, 0.205, 0.7723], ["O", 0.9972, 0.3447, 0.7893], ["Zr", 0.8066, 0.3377, 0.8039], ["O", 0.5449, 0.5995, 0.7196], ["O", 0.6853, 0.8496, 0.9582], ["O", 0.5857, 0.2408, 0.8157], ["O", 0.5488, 0.1358, 0.9103], ["O", 0.9383, 0.5513, 0.7996], ["Dy", 0.3395, 0.3582, 0.675], ["O", 0.4199, 0.2705, 0.7084], ["O", 0.1635, 0.3273, 0.9565], ["O", 0.749, 0.3626, 0.7606], ["O", 0.0517, 0.7307, 0.8463], ["O", 0.6865, 0.7505, 0.8256], ["Zr", 0.346, 0.435, 0.879], ["O", 0.169, 0.7205, 0.7663], ["Dy", 0.9419, 0.5877, 0.7484], ["O", 0.7279, 0.3992, 0.9031], ["O", 0.0015, 0.4999, 0.7097], ["O", 0.1203, 0.1041, 0.7014], ["O", 0.9452, 0.8995, 0.8406], ["O", 0.8524, 0.9625, 0.7784], ["O", 0.3227, 0.6603, 0.9616], ["Dy", 0.6736, 0.5181, 0.9365], ["O", 0.8471, 0.6679, 0.9614], ["Zr", 0.4915, 0.1636, 0.6775], ["Dy", 0.1384, 0.5313, 0.9347], ["Dy", 0.6051, 0.42, 0.7378], ["O", 0.5135, 0.5161, 0.6522], ["O", 0.0685, 0.6573, 0.9111], ["O", 0.2734, 0.9434, 0.8161], ["Zr", 0.929, 0.1708, 0.766], ["O", 0.3992, 0.7731, 0.8253], ["O", 0.9929, 0.9967, 0.9542], ["Zr", 0.828, 0.0022, 0.9313], ["Zr", 0.6917, 0.687, 0.873], ["O", 0.1929, 0.9789, 0.9052], ["O", 0.8363, 0.6973, 0.9], ["Dy", 0.1568, 0.679, 0.6808], ["O", 0.6639, 0.8416, 0.6572], ["O", 0.7713, 0.1254, 0.9025], ["O", 0.3402, 0.1774, 0.6531], ["O", 0.8514, 0.3369, 0.8482], ["Dy", 0.0357, 0.3424, 0.6881], ["Zr", 0.574, 0.9844, 0.8862], ["Dy", 0.1809, 0.712, 0.8132], ["Zr", 0.1647, 0.313, 0.8141], ["O", 0.3017, 0.5361, 0.9069], ["O", 0.0126, 0.4961, 0.6535], ["O", 0.9428, 0.436, 0.9606], ["O", 0.5035, 0.0128, 0.653], ["O", 0.6792, 0.852, 0.8977], ["O", 0.7394, 0.5501, 0.8501], ["O", 0.5136, 0.5344, 0.9601], ["Dy", 0.816, 0.4487, 0.6772], ["O", 0.6364, 0.3144, 0.6504], ["O", 0.8962, 0.1858, 0.7234], ["O", 0.7393, 0.1276, 0.7858], ["O", 0.292, 0.5054, 0.7936], ["O", 0.9699, 0.1642, 0.8303], ["O", 0.6799, 0.9925, 0.8447], ["Dy", 0.5244, 0.0069, 0.8154], ["O", 0.5075, 0.0046, 0.9632], ["O", 0.1621, 0.3347, 0.6526], ["O", 0.4229, 0.8517, 0.9111], ["O", 0.2308, 0.3853, 0.7157], ["Dy", 0.4901, 0.6956, 0.9328], ["O", 0.5331, 0.7273, 0.7714], ["Zr", 0.7816, 0.287, 0.9336], ["O", 0.3295, 0.6853, 0.6553], ["Dy", 0.4898, 0.8513, 0.6833], ["O", 0.3637, 0.2721, 0.8914], ["O", 0.3228, 0.7267, 0.717], ["O", 0.1539, 0.8478, 0.6549], ["Dy", 0.37, 0.1576, 0.7948], ["O", 0.6592, 0.937, 0.717], ["Dy", 0.1917, 0.1764, 0.9304], ["Zr", 0.2459, 0.2117, 0.7367], ["O", 0.8608, 0.8488, 0.7048], ["O", 0.6641, 0.3357, 0.96], ["O", 0.3318, 0.1402, 0.958], ["Dy", 0.8335, 0.018, 0.6843], ["O", 0.4112, 0.3344, 0.7648], ["O", 0.855, 0.1918, 0.6573], ["O", 0.0043, 0.1248, 0.8999], ["O", 0.6577, 0.2697, 0.7059], ["Dy", 0.1614, 0.9617, 0.8563], ["Dy", 0.0196, 0.8008, 0.9315], ["Dy", 0.9182, 0.5454, 0.8778], ["O", 0.967, 0.3824, 0.903], ["Dy", 0.7254, 0.7884, 0.7468], ["O", 0.7897, 0.6522, 0.7678], ["Dy", 0.3565, 0.5784, 0.7432], ["Zr", 0.4739, 0.6563, 0.8123], ["O", 0.8433, 0.6453, 0.6537], ["Zr", 0.3699, 0.9896, 0.936], ["O", 0.4703, 0.0485, 0.859], ["O", 0.8217, 0.1459, 0.9582], ["O", 0.2414, 0.0414, 0.7535], ["O", 0.5501, 0.5586, 0.9008]]}, "definitions": "The barrier for holes is the channel's valence edge less the insulator's, and that for electrons is the insulator's conduction edge less the channel's. By our own rule, the glass's valence edge passes over one filled level for every 20 anions, which in oxides usually puts it 0.2 to 0.7 eV under the highest, and with nitrogen can put it further. Its conduction edge passes over up to as many empty levels that are spread over fewer than ten atoms.", "run_times": ["r²SCAN and HSE06 on the channel's crystal in our DFT code (4 atoms): 11 s on 16 vCPUs (Intel Xeon).", "melt, quench and vibrations of the glass with PET-MAD, 6 runs (100 atoms): 1,843 to 2,062 s each on 4 vCPUs (AMD EPYC).", "r²SCAN relaxation of the glass in our DFT code, 6 runs (100 atoms): 295 to 882 s each on 16 vCPUs (Intel Xeon).", "levels of the glass in our DFT code, once with HSE06 and twice with dielectric-dependent PBE0, 6 runs (100 atoms): 363 to 774 s each on 16 vCPUs (Intel Xeon).", "melt and quench of the insulator on the channel with PET-MAD, 10 runs (285 atoms): 1,331 to 2,233 s each on 16 vCPUs (AMD EPYC).", "r²SCAN relaxation of the stack in our DFT code, 10 runs (375 atoms): 444 to 1,521 s each on 16 vCPUs (Intel Xeon)."]}